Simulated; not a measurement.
{"defect": "Ge in place of Si", "place": "1.4 Å into the amorphous Si₄O₅N₂ from interface 2, Si(001) under Si₄O₅N₂", "stack": "Si₄O₅N₂ on Si(001)", "series": ["an impurity on one Si site of amorphous Si₄O₅N₂ (at atom Si168) in a stack of Si₄O₅N₂ on Si(001), by its element"], "model": "The clean cell has 236 atoms and is 11.5 × 11.5 Å in the plane. It repeats 18 Å of Si and 11 Å of amorphous Si₄O₅N₂, with no vacuum. In the plane the Si has r²SCAN's lattice constant (a = 5.444 Å). The film is one small, fully bonded network of about 2.4 g/cm³, which stands in for the glass. The channel's atoms with one, two and three bonds to O or N number 4, 4 and 1 at interface 1, and 4, 5 and 3 at interface 2. The cell is one of 48 networks that were annealed by switching bonds under a model of springs, with six H atoms on chosen sorts of site. The learned potential PET-MAD relaxed the lowest, and r²SCAN chose among eight for a low energy, a clean gap, a small field in the channel and a usual density. The cell was aged until 47 anneals and pushes with PET-MAD proposed nothing that r²SCAN put 0.01 eV lower. r²SCAN then relaxed its atoms and its period. A real interface has many local structures, and this is only one.", "method": "Plane-wave PAW DFT in our DFT code, with waves that fade out about a cutoff of 510 eV and end at 561, the one k-point (¼, ¼, ¼) and 0.01 eV of Gaussian smearing. The meta-GGA r²SCAN and the screened hybrid HSE06 each relaxed all the atoms, at a fixed lattice. The learned potential PET-MAD, which knows no charge, relaxed 81 starts near this site and proposed 19 forms. Rough neutral single points, and then the relaxed states' orbitals, suggested which charges could be stable with the Fermi level between about -1.6 and 2.7 eV on HSE06's scale below. No charge past ±4 was tried, nor past ±2 in a cell that differs from the clean one only by an O atom or an added H. r²SCAN relaxed the likeliest forms, and some that were built by rule, with the charge +2, +1, 0 or −1. In each charge that it held, it also relaxed any new form among the lowest two that another learned potential found from those forms and 32 or more distortions. That search had two rounds, whose starts and forms are counted together, repeats included. The second had more and other distortions, and handed up to twice as many forms to r²SCAN. HSE06 relaxed the lowest of them and further starts, with the charge 0. Each charge's lowest state was then solved again, in every functional, with a free spin and a search for lower electronic states. A charge counts only if it stays at the defect. Its periodic images are removed by this study's own solution of Komsa and Pasquarello's model, with a Gaussian charge and a fitted dipole between layers of calculated permittivity, lined up at the far atoms. As a check, HSE06 relaxed each state again in a cell of twice the area, without that search. A layer's band edges are calculated apart, in the same functional on a k-mesh, and lined up by the potential at its inner atoms. They are the bulk material's, and lack a thin layer's confinement, though a monolayer's are those of the lone sheet. A crystal's have r²SCAN's shift from spin–orbit coupling, which nothing else has, and a glass's lie in the tails of its bands. No energy has vibrations or temperature.", "known_errors": "Against 10 measured levels of dangling bonds at Si and SiC under SiO₂, HSE06 was 0.58 eV off on average (28% of the gap). That failed our check, as it did no better between like cases than predicting no change. On Si its +1/0 levels were on average 0.31 eV too low (28%), and its 0/−1 levels 0.13 eV too high (12%). On SiC those of a C adatom over a second-layer C, which may not be the measured centre, were 2.01 eV too high (62%). Against 46 measured levels of main-group defects in bulk crystals, placed in the middle of such stacks' channels, HSE06 gave a value for 43, and was 0.13 eV off on average (7% of the gap). That missed our marks, but beat predicting no change between like cases. Against 24 measured levels of transition metals placed likewise, HSE06 was 0.18 eV off on average (13% of the gap). That passed our check. Against 9 measured levels in insulators, which are less surely assigned, HSE06 gave a value for 7, and was 0.54 eV off on average (8% of the insulator's calculated gap), mostly too low. That missed our marks, but beat predicting no change between like cases. Against 36 measured valence offsets at insulators, HSE06 was 0.73 eV off on average (36% of their size), mostly too low. That missed our marks, but beat predicting no change between like cases. HSE06's isotropic hyperfine couplings were a median of 22% from 9 measured ones. That missed our marks, but beat predicting no change between like cases. A 4×4 k-mesh moved r²SCAN's formation energies of seven defects by up to 0.03 eV (about 1%) in a stack on Si that is 12 Å wide, and a Si vacancy's by 0.18 eV (about 5%) in one of 11 Å. The search for forms had one round unless the method says two, and it can miss a lower one, above all in a glass. After one round, a harder search put some charge over 0.1 eV lower in r²SCAN in 18 of 70 random defects, by 0.55 eV on average (19% of those formation energies) and up to 1.3. After two, a third round did so in 8 of 50 others, by 0.47 eV on average (23% of those formation energies) and up to 1.0. A state with fewer than two unpaired electrons had our DFT code's light search for lower electronic states, and its standard one lowered none of 180 such states. In 139 defects, VASP's r²SCAN levels on the same structures differed by 0.02 eV on average (0.8% of the first layer's HSE06 gap).", "notes": ["Other charges were tried only in r²SCAN, which gave none that HSE06 took up. This cell can't show a shallow level.", "The defect may have further levels in its own layer's wider gap, since a charge whose orbital lies in the bands of Si can't be kept on it here."], "conventions": "Edges, levels and orbitals count from each functional's own valence edge of Si, where that layer comes nearest to the defect. A formation energy has the Fermi level there, and exchanges atoms with Ge and Si. A solid element has its r²SCAN structure, a dense k-mesh, and no spin unless it's Cr, Mn, Fe, Co or Ni. Atoms keep their numbers in the clean stack. The near atoms' places count from the defect's centre, with z across the layers. Each is at its periodic image nearest that, so a bond may cross the cell's edge. An IAO charge is an atom's charge in our DFT code's intrinsic atomic orbitals.", "the_site_in_the_clean_stack_in_HSE06": {"atoms": [{"atom": "Si168", "bonds_angstrom": ["O 1.595", "O 1.607", "O 1.609", "N 1.722"], "bond_angles_degrees": [102.7, 105.7, 108.7, 110.3, 113.8, 115.6], "iao_charge": 1.76}]}, "band_edges_eV": {"HSE06": {"Si": {"valence": 0.0, "conduction": 1.13}, "amorphous Si₄O₅N₂": {"valence": -2.25, "conduction": 3.75}}, "HISS": {"Si": {"valence": 0.0, "conduction": 1.41}, "amorphous Si₄O₅N₂": {"valence": -2.59, "conduction": 4.27}}, "TASK": {"Si": {"valence": 0.0, "conduction": 1.0}, "amorphous Si₄O₅N₂": {"valence": -2.18, "conduction": 4.45}}, "r²SCAN": {"Si": {"valence": 0.0, "conduction": 0.76}, "amorphous Si₄O₅N₂": {"valence": -1.85, "conduction": 3.19}}, "G₀W₀ from HSE06, in the bulk crystal, on HSE06's scale, with no like correction to the defect's levels": {"known_error": "G₀W₀'s edges aren't shown to be better than the hybrids'. It has no vertex terms or vibrations, its gap of Si is 1.41 eV, or 26% over the 1.12 measured at room temperature, and a start from r²SCAN made seven crystals' gaps 6 to 15% narrower.", "Si": {"valence": -0.55, "conduction": 0.86}}}, "lowest held charges as the Fermi level rises through the gap of Si": {"HSE06": ["0"], "HISS": ["0"], "TASK": ["0"], "r²SCAN": ["0"]}, "charge_states": [{"charge": "0", "formation_energy_eV": {"HSE06": 3.34, "HISS": 3.5, "r²SCAN": 3.4}, "in_HSE06": {"net_spin_moment_mu_B": 0, "atoms": [{"atom": "Ge237", "bonds_angstrom": {"O201": 1.751, "O210": 1.77, "N133": 1.842, "Si1": 2.38}, "bond_angles_degrees": [100.4, 105.5, 106.1, 108.1, 109.6, 126.4], "iao_charge": 1.17}, {"atom": "Si1", "bonds_angstrom": {"O225": 1.607, "N142": 1.716, "Ge237": 2.38, "Si11": 2.399}, "bond_angles_degrees": [101.5, 104.0, 109.5, 110.9, 111.8, 117.7], "iao_charge": 0.94, "iao_charge_in_the_clean_stack": 0.99}, {"atom": "Si13", "bonds_angstrom": {"O225": 1.651, "Si4": 2.285, "Si21": 2.311, "Si25": 2.323}, "bond_angles_degrees": [92.8, 106.8, 107.5, 112.6, 116.3, 118.1], "iao_charge": 0.45, "iao_charge_in_the_clean_stack": -0.18}], "new_bonds_angstrom": {"Si1–Ge237": 2.38, "Si13–O225": 1.65, "N133–Ge237": 1.84, "O201–Ge237": 1.75, "O210–Ge237": 1.77}, "broken_bonds_angstrom": {"Si1–Si13": 3.1}, "largest_move_of_a_host_atom_angstrom": {"within 5 Å": 1.95, "beyond": 0.21}, "included_correction_for_periodic_images_eV": 0.0, "near_atoms_angstrom": {"Ge237": [0.0, 0.0, 0.0], "O201": [-1.48, -0.24, 0.9], "O210": [-0.15, -0.97, -1.47], "N133": [0.09, 1.75, -0.57], "Si1": [1.61, -0.3, 1.73], "Si159": [1.42, 2.02, -1.62], "O228": [2.53, 0.91, -1.23], "Si172": [-1.02, 2.95, -0.11], "O225": [1.08, -1.65, 2.43], "Si152": [-0.93, -1.92, -2.5], "Si7": [-2.7, -0.38, 1.93], "N142": [3.18, -0.5, 1.08], "Si181": [3.5, -0.25, -0.62], "O233": [-1.12, 3.15, 1.51], "N123": [-2.6, 2.59, -0.59], "O216": [3.12, -1.61, -1.44], "O236": [-2.2, -2.64, -1.78], "Si11": [1.3, 1.39, 3.41], "Si13": [1.19, -2.59, 3.78], "Si4": [1.31, -4.52, 2.57], "Si21": [-0.82, -2.37, 4.91], "Si25": [3.15, -2.4, 5.0]}}, "change of HSE06's formation energy in a cell of twice the area, eV": -0.06, "higher_forms_without_the_electronic_search": {"r²SCAN": [{"eV_higher": 0.05, "net_spin_moment_mu_B": 0, "new_bonds_angstrom": {"Si7–Ge237": 2.44, "Si17–O201": 1.65, "N133–Ge237": 1.87, "O210–Ge237": 1.77, "O225–Ge237": 1.77}, "broken_bonds_angstrom": {"Si7–Si17": 3.17}}, {"eV_higher": 0.34, "net_spin_moment_mu_B": 0, "new_bonds_angstrom": {"N133–Ge237": 1.81, "O201–Ge237": 1.72, "O210–Ge237": 1.73, "O225–Ge237": 1.73}}, {"eV_higher": 1.08, "net_spin_moment_mu_B": 0, "new_bonds_angstrom": {"Si1–O210": 1.63, "Si13–O225": 1.64, "N133–Ge237": 1.88, "Si152–Ge237": 2.54, "O201–Ge237": 1.77, "O210–Ge237": 1.75}, "broken_bonds_angstrom": {"Si1–Si13": 3.14, "Si152–O210": 3.47}}]}}], "charges_tried_and_not_held": {"r²SCAN": {"+2": "a hole lay in the stack's own filled states, wholly or in part", "+1": "a hole lay in the stack's own filled states, wholly or in part", "−1": "an electron lay in the stack's own empty states, wholly or in part"}}, "agreement_of_the_functionals": {"formation_energies_of_one_sign": "1 of 1"}, "run_times": ["r²SCAN relaxation in our DFT code, 12 runs (236 atoms): 60 to 510 s each on 16 vCPUs (AMD EPYC, AMD EPYC 9755, Intel Xeon, Intel Xeon 6975P-C).", "search of the defect's forms with the learned potential PET-MAD, 2 runs (236 atoms): 210 to 499 s each on 16 vCPUs (Intel Xeon).", "r²SCAN single point with a search for lower states in our DFT code, 2 runs (236 atoms): 93 to 308 s each on 16 vCPUs (AMD EPYC, Intel Xeon).", "r²SCAN rough single points on the proposed forms in our DFT code, 6 runs (236 atoms): 83 to 139 s each on 16 vCPUs (Intel Xeon).", "relaxations with a learned potential, and not DFT, 2 runs (236 atoms): 11 to 14 s each on one shared H100.", "HSE06 relaxation in our DFT code, 2 runs (236 atoms): 243 to 245 s each on 16 vCPUs (AMD EPYC).", "HSE06 single point with a search for lower states in our DFT code (236 atoms): 29 s on one H200.", "HSE06 single point with a search for lower states in our DFT code (236 atoms): 502 s on 32 vCPUs (AMD EPYC).", "HISS single point with a search for lower states in our DFT code (236 atoms): 561 s on 32 vCPUs (AMD EPYC).", "HISS single point with a search for lower states in our DFT code (236 atoms): 48 s on one H200.", "TASK single point with a search for lower states in our DFT code, 2 runs (236 atoms): 90 to 188 s each on 16 vCPUs (AMD EPYC, AMD EPYC 9755).", "HSE06 relaxation in our DFT code (472 atoms): 36 s on one H200.", "HSE06 relaxation in our DFT code (472 atoms): 838 s on 32 vCPUs (AMD EPYC)."]}